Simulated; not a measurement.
{"formula": "Ga1.75Co0.25O3", "space_group": "C2/m", "property": "random alloy", "of": {"alloy": "(Ga1-xCox)2O3", "x": 0.125}, "method": {"name": "r²SCAN on a special quasirandom cell of 60 atoms, at 0 K and without the entropy of mixing; the gap is HSE06's without spin–orbit coupling, from that cell's highest filled level to its lowest empty one", "program": "The DFT code, and icet 4.0 for the arrangement", "known_error": "In our tests on 44 magnetic insulators of 3d metals, HSE06 missed the measured gap, mostly an edge of absorption, by 0.7 eV on average, and was usually too wide."}, "notes": ["The gap is that of one small arrangement, whose outermost levels may lie on a few atoms, so it can differ in a larger cell.", "Without a U, r²SCAN's gap in a compound with moments on an open d shell can be several times too narrow, or missing.", "HSE06 can hold up the moments of an open d shell, and open a false gap in a compound that is really a metal, or make a real gap far too wide.", "r²SCAN can choose the wrong magnetic order for an end member, or give one to a crystal that really has none.", "The cell holds only 3 Co atoms, so it is a rough stand-in for a random alloy.", "The distances are means over each shared site's 4 or 6 nearest atoms.", "Co could take 2 kinds of site, and which it prefers wasn't sought."], "values": {"band_gap_eV": 3.19, "mixing_energy_meV_per_atom": 16.3, "interaction_parameter_eV_per_shared_site": 0.373, "formation_energy_eV_per_atom": -1.964, "net_spin_moment_μB_per_atom": 0.0, "mean_sizes_of_spin_moments_in_atomic_spheres_μB": {"Co": 1.82}, "density_g_per_cm3": 5.87, "volume_Å3_per_atom": 10.45, "volume_above_vegards_law_percent": 0.6, "mean_nearest_neighbour_distances_Å": {"Ga–O": 1.94, "Co–O": 1.89}}, "structure": {"cell": {"a": 12.206, "b": 3.032, "c": 5.822, "beta": 103.99}, "sites": [[{"Ga": 0.875, "Co": 0.125}, "4i", 0.0921, 0, 0.2969], [{"Ga": 0.875, "Co": 0.125}, "4i", 0.3415, 0, 0.1834], ["O", "4i", 0.1648, 0, 0.6116], ["O", "4i", 0.1732, 0, 0.0623], ["O", "4i", 0.4957, 0, 0.7555]], "relaxed_in": "r²SCAN", "starting_structure": "one between the relaxed Ga2O3 and Co2O3, both begun in the structure of Ga2O3, which is a measured one from the Crystallography Open Database"}, "ground_state": {"method": "r²SCAN", "program": "dft", "energy_above_hull_meV_per_atom": 28}, "notes_on_the_results": {"notes": ["Among measured and predicted phases the hull is of Ga2O3 (C2/m) and Co2O3 (R-3c), and lies 12 meV per atom below the end members in this structure, from which the mixing energy is taken.", "The cell's spins were started in the antiferromagnetic order that was found for Co2O3. No other start was tried, so a lower state may exist, and a real alloy's spins may be disordered. The mixing energy is taken from each end member's own lowest state, which for Ga2O3 has no moments.", "The structure is the supercell's average, in Ga2O3's symmetry, and the atoms lie up to 0.08 Å from its sites. A learned potential took the relaxation's first steps, and DFT finished it.", "The formation energy is relative to ferromagnetic fcc Co (lower in r²SCAN than its usual form), α-Ga and O₂ molecules."]}, "run_times": {"this_property": ["r²SCAN single point, 2 runs (10 atoms): 12 s (405 k-points) and 21 s (96 k-points, spin-polarised) on 4 vCPUs (Intel Xeon).", "r²SCAN relaxation (10 atoms, 96 k-points, 6 steps): 25 s on 4 vCPUs (Intel Xeon).", "r²SCAN single point with band energies, 3 runs (10 atoms, 96 k-points): from 13 s (bands at 34 k-points) to 35 s (bands at 179 k-points) on 4 vCPUs (Intel Xeon), summing to 63 s.", "The learned potential PET-OMat, first guess at the structure, which DFT may not use (10 atoms): 10 s on 4 vCPUs (AMD EPYC).", "r²SCAN single point, 14 runs (10 atoms): from 6 s (200 k-points, light settings) to 32 s (200 k-points, spin-polarised, light settings) on 4 vCPUs (Intel Xeon), summing to 4.3 min.", "r²SCAN single point, 25 runs (spin-polarised): from 6 s (20 atoms, 100 k-points, light settings) to 6.0 min (60 atoms, 72 k-points) on 16 vCPUs, summing to 11 min.", "r²SCAN relaxation, 5 runs (spin-polarised): from 17 s (20 atoms, 96 k-points, 7 steps) to 5.0 min (60 atoms, 36 k-points, 5 steps) on 16 vCPUs, summing to 6.7 min.", "r²SCAN single point with band energies, 5 runs (spin-polarised): from 18 s (20 atoms, 240 k-points, bands at 15 k-points) to 8.4 min (60 atoms, 72 k-points, bands at 156 k-points) on 16 vCPUs, summing to 17 min.", "The learned potential PET-OMat, relaxations of the shaken end members, with the choice of their supercell (60 atoms): 40 s on 4 vCPUs (Intel Xeon).", "icet and the learned potential PET-OMat, search for a special quasirandom structure, and its relaxation to start DFT from (60 atoms): 55 s on 4 vCPUs (Intel Xeon).", "HSE06 single point with band energies (60 atoms, 12 k-points, bands at 3 k-points, spin-polarised): 5.1 min on 32 vCPUs (Intel Xeon).", "Together these used 13 vCPU-hours.", "Its runs, timed or not, include those on its pure end members."]}}